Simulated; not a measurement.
{"material": "Ge/Si₀.₃₄₃₇₅Ge₀.₆₅₆₂₅ on Si(001)", "family": "junctions of silicon, germanium and tin", "design": {"substrate": "Si", "face": "001", "first": "Ge", "second": "Si0.34375Ge0.65625"}, "junction": "Ge/Si₀.₃₄₃₇₅Ge₀.₆₅₆₂₅ on Si(001)", "substrate": "Si", "face": "001", "method": "VASP. Each layer is strained to the substrate's lattice and relaxed in r²SCAN+rVV10. Its band edges are HSE06's, plus the shift that spin–orbit coupling gives the valence edge in r²SCAN. A superlattice of the two, relaxed in r²SCAN, lines them up. An alloy's conduction edge is the centre of its lowest unfolded valley. Its valence edge comes from the centre of its cell's three top levels, split again by the standard three-band formula, with its parents' calculated splitting under this strain and the cell's own strength of spin–orbit coupling.", "check_against_measurements": {"summary": "Against 19 measured junctions on (001), the barrier for holes missed by 0.10 eV on average, which passed narrowly. Most were measured by only one laboratory each, 17 have pure silicon as one side, and only three differ in tin, by up to 10%. The four barriers for electrons all join silicon to alloys with at most 35% germanium, so those in germanium-rich or tin alloys are unchecked, as are junctions of germanium with its tin alloys, the (110) face and the gaps.", "properties": {"barrier for holes": {"bar": "met", "least_change_taken_as_resolved": "0.2 eV"}, "barrier for electrons": {"bar": "missed, with only four measured junctions against the six needed, though those were 0.05 eV off on average", "least_change_taken_as_resolved": "0.2 eV"}}}, "limits": "The atoms are at rest and the interfaces abrupt. Each layer is taken as coherent and uniform, whether or not it could be grown so. This method's gaps are mostly too small, by up to about 0.3 eV in cubic III–V compounds, 0.5 in cubic II–VI ones and 0.9 in ZnO, so it can close a narrow gap that is really open. Against the centre of the top levels in cells of 256 atoms, in r²SCAN without spin–orbit coupling, an alloy's valence edge was mostly within 0.04 eV, but up to 0.12 too low in alloys of very unlike anions, whose highest, partly localised level lay up to 0.18 above it. The small cell also mixes the valleys, so the conduction edge can lie 0.3 eV above the cell's lowest level, and is then uncertain by about 0.1.", "definition": "A barrier is the step in energy that a carrier meets in passing from the first layer into the second, as the mean of the superlattice's two interfaces. For electrons it is the second layer's conduction edge less the first's, and for holes the first layer's valence edge less the second's.", "barriers_eV": {"HSE06": {"electrons": -0.156, "holes": 0.343}, "HSE06 with spin–orbit coupling": {"electrons": -0.156, "holes": 0.369}}, "alignment_as_calculated": "of type II, with electrons in the second layer and holes in the first, whose edges lie 0.30 eV apart, though its smaller barrier is near enough to zero for the method's error to change the type", "first_layer": {"material": "Ge", "cell": "four atoms", "unstrained_a_by_Vegards_law_A": 5.65, "mean_strain_in_plane_percent": -3.86, "strain_along_growth_axis_percent": 2.84, "mean_tensile_stress_in_plane_GPa": -6.5, "mean_bond_lengths_A": {"Ge–Ge": 2.408}, "band_gap_eV": {"HSE06": 0.553, "HSE06 with spin–orbit coupling": 0.455}, "HSE06_valleys_above_conduction_edge_eV": {"Δ": [-0.0, -0.0, 0.68], "L": [0.13, 0.13, 0.13, 0.13], "X": [0.23, 0.23, 0.83], "Γ": [0.62]}, "r2SCAN_splitting_of_top_two_valence_bands_eV": 0.162, "structure_before_relaxing": {"cell_A": [[3.841, 0.0, 0.0], [0.0, 3.841, 0.0], [0.0, 0.0, 5.863]], "symbols": ["Ge", "Ge", "Ge", "Ge"], "positions_A": [[0.0, 0.0, 0.733], [1.92, 0.0, 2.199], [1.92, 1.92, 3.664], [0.0, 1.92, 5.13]]}, "structure_after_relaxing": {"cell_A": [[3.841, 0.0, 0.0], [0.0, 3.841, 0.0], [0.0, 0.0, 5.81]], "symbols": ["Ge", "Ge", "Ge", "Ge"], "positions_A": [[0.0, -0.0, 0.726], [1.92, 0.0, 2.179], [1.92, 1.92, 3.632], [-0.0, 1.92, 5.084]]}}, "second_layer": {"material": "Si0.34375Ge0.65625", "cell": "one special quasirandom structure of 32 atoms", "unstrained_a_by_Vegards_law_A": 5.575, "mean_strain_in_plane_percent": -2.57, "strain_along_growth_axis_percent": 1.67, "mean_tensile_stress_in_plane_GPa": -4.2, "mean_bond_lengths_A": {"Ge–Ge": 2.412, "Si–Ge": 2.376, "Si–Si": 2.338}, "band_gap_eV": {"HSE06": 0.74, "HSE06 with spin–orbit coupling": 0.668}, "HSE06_valleys_above_conduction_edge_eV": {"Δ": [0.0, 0.0, 0.37], "X": [0.15, 0.13, 0.47], "L": [0.48, 0.46, 0.45, 0.46], "Γ": [1.47]}, "splitting_of_top_two_valence_bands_from_its_parents_under_this_strain_eV": 0.113, "small_cells_own_highest_level_above_the_valence_edge_eV": 0.002, "structure_before_relaxing": {"cell_A": [[7.682, 0.0, 0.0], [0.0, 7.682, 0.0], [0.0, 0.0, 11.426]], "symbols": ["Ge", "Ge", "Ge", "Si", "Si", "Ge", "Ge", "Ge", "Ge", "Ge", "Si", "Ge", "Si", "Si", "Si", "Ge", "Ge", "Ge", "Ge", "Ge", "Si", "Si", "Ge", "Ge", "Ge", "Si", "Si", "Ge", "Ge", "Ge", "Si", "Ge"], "positions_A": [[0.0, 0.0, 0.714], [1.92, 0.0, 2.142], [1.92, 1.92, 3.571], [0.0, 1.92, 4.999], [0.0, 0.0, 6.427], [1.92, 0.0, 7.855], [1.92, 1.92, 9.283], [0.0, 1.92, 10.712], [0.0, 3.841, 0.714], [1.92, 3.841, 2.142], [1.92, 5.762, 3.571], [0.0, 5.762, 4.999], [0.0, 3.841, 6.427], [1.92, 3.841, 7.855], [1.92, 5.762, 9.283], [0.0, 5.762, 10.712], [3.841, 0.0, 0.714], [5.762, 0.0, 2.142], [5.762, 1.92, 3.571], [3.841, 1.92, 4.999], [3.841, 0.0, 6.427], [5.762, 0.0, 7.855], [5.762, 1.92, 9.283], [3.841, 1.92, 10.712], [3.841, 3.841, 0.714], [5.762, 3.841, 2.142], [5.762, 5.762, 3.571], [3.841, 5.762, 4.999], [3.841, 3.841, 6.427], [5.762, 3.841, 7.855], [5.762, 5.762, 9.283], [3.841, 5.762, 10.712]]}, "structure_after_relaxing": {"cell_A": [[7.682, 0.0, 0.0], [0.0, 7.682, 0.0], [0.0, 0.0, 11.336]], "symbols": ["Ge", "Ge", "Ge", "Si", "Si", "Ge", "Ge", "Ge", "Ge", "Ge", "Si", "Ge", "Si", "Si", "Si", "Ge", "Ge", "Ge", "Ge", "Ge", "Si", "Si", "Ge", "Ge", "Ge", "Si", "Si", "Ge", "Ge", "Ge", "Si", "Ge"], "positions_A": [[0.004, -0.016, 0.703], [1.914, -0.027, 2.155], [1.891, 1.914, 3.59], [-0.005, 1.923, 5.02], [-0.027, 0.007, 6.369], [1.917, -0.027, 7.758], [1.916, 1.947, 9.176], [-0.004, 1.921, 10.628], [-0.03, 3.858, 0.724], [1.918, 3.867, 2.159], [1.917, 5.767, 3.567], [-0.004, 5.758, 4.963], [0.022, 3.833, 6.375], [1.89, 3.868, 7.781], [1.912, 5.739, 9.173], [-0.003, 5.762, 10.572], [3.836, -0.012, 0.707], [5.768, -0.025, 2.153], [5.792, 1.949, 3.566], [3.847, 1.898, 5.0], [3.869, -0.018, 6.39], [5.766, -0.029, 7.76], [5.764, 1.888, 9.171], [3.844, 1.926, 10.622], [3.871, 3.855, 0.73], [5.765, 3.867, 2.157], [5.767, 5.737, 3.544], [3.846, 5.783, 4.941], [3.816, 3.857, 6.399], [5.792, 3.867, 7.784], [5.769, 5.788, 9.169], [3.843, 5.757, 10.566]]}}, "superlattice_before_relaxing": {"cell_A": [[7.682, 0.0, 0.0], [0.0, 7.682, 0.0], [0.0, 0.0, 34.435]], "symbols": ["Ge", "Ge", "Ge", "Ge", "Ge", "Ge", "Ge", "Ge", "Ge", "Ge", "Ge", "Ge", "Ge", "Ge", "Ge", "Ge", "Ge", "Ge", "Ge", "Ge", "Ge", "Ge", "Ge", "Ge", "Ge", "Ge", "Ge", "Ge", "Ge", "Ge", "Ge", "Ge", "Ge", "Ge", "Ge", "Ge", "Ge", "Ge", "Ge", "Ge", "Ge", "Ge", "Ge", "Ge", "Ge", "Ge", "Ge", "Ge", "Ge", "Ge", "Ge", "Si", "Si", "Ge", "Ge", "Ge", "Ge", "Ge", "Si", "Ge", "Si", "Si", "Si", "Ge", "Ge", "Ge", "Ge", "Ge", "Si", "Si", "Ge", "Ge", "Ge", "Si", "Si", "Ge", "Ge", "Ge", "Si", "Ge", "Ge", "Ge", "Ge", "Si", "Ge", "Ge", "Si", "Ge", "Ge", "Ge", "Ge", "Ge", "Ge", "Si", "Si", "Ge"], "positions_A": [[0.0, 0.0, 0.726], [1.92, 0.0, 2.179], [1.92, 1.92, 3.632], [0.0, 1.92, 5.084], [0.0, 0.0, 6.537], [1.92, 0.0, 7.989], [1.92, 1.92, 9.442], [0.0, 1.92, 10.895], [0.0, 0.0, 12.347], [1.92, 0.0, 13.8], [1.92, 1.92, 15.252], [0.0, 1.92, 16.705], [0.0, 3.841, 0.726], [1.92, 3.841, 2.179], [1.92, 5.762, 3.632], [0.0, 5.762, 5.084], [0.0, 3.841, 6.537], [1.92, 3.841, 7.989], [1.92, 5.762, 9.442], [0.0, 5.762, 10.895], [0.0, 3.841, 12.347], [1.92, 3.841, 13.8], [1.92, 5.762, 15.252], [0.0, 5.762, 16.705], [3.841, 0.0, 0.726], [5.762, 0.0, 2.179], [5.762, 1.92, 3.632], [3.841, 1.92, 5.084], [3.841, 0.0, 6.537], [5.762, 0.0, 7.989], [5.762, 1.92, 9.442], [3.841, 1.92, 10.895], [3.841, 0.0, 12.347], [5.762, 0.0, 13.8], [5.762, 1.92, 15.252], [3.841, 1.92, 16.705], [3.841, 3.841, 0.726], [5.762, 3.841, 2.179], [5.762, 5.762, 3.632], [3.841, 5.762, 5.084], [3.841, 3.841, 6.537], [5.762, 3.841, 7.989], [5.762, 5.762, 9.442], [3.841, 5.762, 10.895], [3.841, 3.841, 12.347], [5.762, 3.841, 13.8], [5.762, 5.762, 15.252], [3.841, 5.762, 16.705], [0.004, 7.666, 18.135], [1.914, 7.655, 19.586], [1.891, 1.914, 21.021], [7.677, 1.923, 22.451], [7.655, 0.007, 23.801], [1.917, 7.655, 25.19], [1.916, 1.947, 26.607], [7.678, 1.921, 28.06], [7.652, 3.858, 18.156], [1.918, 3.867, 19.59], [1.917, 5.767, 20.998], [7.678, 5.758, 22.395], [0.022, 3.833, 23.807], [1.89, 3.868, 25.212], [1.912, 5.739, 26.604], [7.679, 5.762, 28.003], [3.836, 7.67, 18.139], [5.768, 7.657, 19.584], [5.792, 1.949, 20.997], [3.847, 1.898, 22.431], [3.869, 7.664, 23.821], [5.766, 7.653, 25.191], [5.764, 1.888, 26.603], [3.844, 1.926, 28.054], [3.871, 3.855, 18.161], [5.765, 3.867, 19.588], [5.767, 5.737, 20.976], [3.846, 5.783, 22.373], [3.816, 3.857, 23.83], [5.792, 3.867, 25.215], [5.769, 5.788, 26.601], [3.843, 5.757, 27.997], [0.004, 7.666, 29.47], [1.914, 7.655, 30.922], [1.891, 1.914, 32.357], [7.677, 1.923, 33.787], [7.652, 3.858, 29.491], [1.918, 3.867, 30.926], [1.917, 5.767, 32.334], [7.678, 5.758, 33.73], [3.836, 7.67, 29.474], [5.768, 7.657, 30.92], [5.792, 1.949, 32.333], [3.847, 1.898, 33.767], [3.871, 3.855, 29.497], [5.765, 3.867, 30.924], [5.767, 5.737, 32.311], [3.846, 5.783, 33.708]]}, "superlattice_after_relaxing": {"cell_A": [[7.682, 0.0, 0.0], [0.0, 7.682, 0.0], [0.0, 0.0, 34.435]], "symbols": ["Ge", "Ge", "Ge", "Ge", "Ge", "Ge", "Ge", "Ge", "Ge", "Ge", "Ge", "Ge", "Ge", "Ge", "Ge", "Ge", "Ge", "Ge", "Ge", "Ge", "Ge", "Ge", "Ge", "Ge", "Ge", "Ge", "Ge", "Ge", "Ge", "Ge", "Ge", "Ge", "Ge", "Ge", "Ge", "Ge", "Ge", "Ge", "Ge", "Ge", "Ge", "Ge", "Ge", "Ge", "Ge", "Ge", "Ge", "Ge", "Ge", "Ge", "Ge", "Si", "Si", "Ge", "Ge", "Ge", "Ge", "Ge", "Si", "Ge", "Si", "Si", "Si", "Ge", "Ge", "Ge", "Ge", "Ge", "Si", "Si", "Ge", "Ge", "Ge", "Si", "Si", "Ge", "Ge", "Ge", "Si", "Ge", "Ge", "Ge", "Ge", "Si", "Ge", "Ge", "Si", "Ge", "Ge", "Ge", "Ge", "Ge", "Ge", "Si", "Si", "Ge"], "positions_A": [[-0.007, 0.017, 0.718], [1.914, -0.003, 2.181], [1.919, 1.919, 3.635], [0.0, 1.919, 5.09], [0.0, 0.001, 6.543], [1.921, 0.0, 7.993], [1.921, 1.92, 9.444], [0.001, 1.92, 10.896], [0.002, 0.0, 12.351], [1.922, 0.002, 13.808], [1.922, 1.929, 15.259], [-0.004, 1.93, 16.706], [-0.001, 3.824, 0.728], [1.916, 3.843, 2.189], [1.916, 5.762, 3.638], [0.0, 5.762, 5.094], [0.001, 3.84, 6.541], [1.921, 3.841, 7.993], [1.921, 5.762, 9.444], [0.001, 5.762, 10.897], [0.0, 3.841, 12.347], [1.922, 3.84, 13.797], [1.924, 5.754, 15.252], [-0.004, 5.754, 16.692], [3.847, -0.012, 0.743], [5.767, -0.003, 2.192], [5.762, 1.921, 3.638], [3.84, 1.919, 5.087], [3.841, -0.001, 6.54], [5.761, 0.0, 7.993], [5.761, 1.92, 9.445], [3.84, 1.92, 10.895], [3.84, 0.001, 12.35], [5.761, 0.002, 13.799], [5.761, 1.923, 15.251], [3.846, 1.928, 16.711], [3.841, 3.851, 0.748], [5.765, 3.843, 2.191], [5.766, 5.76, 3.642], [3.84, 5.762, 5.087], [3.84, 3.841, 6.539], [5.761, 3.841, 7.993], [5.761, 5.762, 9.445], [3.84, 5.762, 10.896], [3.841, 3.84, 12.345], [5.76, 3.84, 13.796], [5.759, 5.76, 15.244], [3.845, 5.756, 16.707], [-0.002, 7.678, 18.133], [1.911, 7.663, 19.59], [1.889, 1.912, 21.036], [7.677, 1.923, 22.461], [7.654, 0.006, 23.802], [1.917, 7.654, 25.186], [1.916, 1.947, 26.601], [7.678, 1.92, 28.053], [7.657, 3.847, 18.168], [1.917, 3.86, 19.607], [1.916, 5.77, 20.999], [7.679, 5.758, 22.397], [0.024, 3.834, 23.808], [1.89, 3.869, 25.21], [1.911, 5.739, 26.597], [7.679, 5.763, 27.994], [3.843, 7.683, 18.152], [5.772, 7.664, 19.597], [5.795, 1.95, 21.011], [3.848, 1.897, 22.439], [3.87, 7.662, 23.822], [5.767, 7.652, 25.188], [5.765, 1.887, 26.596], [3.844, 1.926, 28.046], [3.867, 3.842, 18.178], [5.767, 3.86, 19.597], [5.769, 5.736, 20.977], [3.847, 5.784, 22.372], [3.816, 3.859, 23.831], [5.793, 3.868, 25.213], [5.769, 5.79, 26.594], [3.843, 5.758, 27.985], [0.005, 7.665, 29.465], [1.917, 7.653, 30.918], [1.891, 1.924, 32.338], [7.675, 1.925, 33.752], [7.65, 3.86, 29.48], [1.917, 3.869, 30.906], [1.92, 5.757, 32.324], [7.677, 5.756, 33.706], [3.835, 7.668, 29.463], [5.764, 7.655, 30.907], [5.79, 1.948, 32.313], [3.846, 1.925, 33.748], [3.873, 3.857, 29.484], [5.764, 3.87, 30.912], [5.761, 5.738, 32.3], [3.846, 5.756, 33.706]]}, "run_times": ["r²SCAN+rVV10 relaxation of a strained layer in VASP, 2 runs (4 to 32 atoms): 154 to 1,578 s each on 16 vCPUs (Intel Xeon).", "r²SCAN and HSE06 levels of a strained layer in VASP, 2 runs (4 to 32 atoms): 197 to 3,034 s each on 16 vCPUs (AMD EPYC).", "r²SCAN levels of a strained layer, without and with spin–orbit coupling, in VASP, 2 runs (4 to 32 atoms): 65 to 1,081 s each on 16 vCPUs (AMD EPYC, Intel Xeon).", "r²SCAN relaxation of the superlattice in VASP (96 atoms): 811 s on 60 vCPUs (Intel Xeon)."]}